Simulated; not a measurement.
{"formula": "Ni3Pt2", "space_group": "I4/mmm", "property": "electric field gradients and quadrupole couplings", "method": {"name": "r²SCAN", "program": "our DFT code", "known_error": "These runs use our DFT code's usual PAW data, as the ground state did."}, "notes": ["The gradients are for atoms at rest. Vzz is the tensor's principal value of largest size. A coupling is the size of eQVzz/h, for the isotope's tabulated quadrupole moment Q (Stone, IAEA, INDC(NDS)-0833, 2021). A site's number counts its element's sites in the structure's order.", "Spin–orbit coupling is left out, which can move the gradients at and beside Pt. In our tests it moved some heavy elements' by next to nothing, and Bi's in Bi₂Se₃ by over half.", "We haven't compared a gradient at Pt with measurement, so the known error doesn't cover it.", "The gradients are those of the magnetic state, whose order, uneven filling of the orbitals or slight distortion can give a site a gradient or an asymmetry that the structure's symmetry forbids. Where it makes a site's atoms differ, the largest is given. An NQR line leaves out the hyperfine field of that order, which would split it.", "The remaining notes are on the crystal's structure and ground state.", "r²SCAN can give a metal moments that are too large, or that the real one lacks, and can choose the wrong order."], "caution": "Some of these results are doubtful; see the notes after them.", "structure": {"cell": {"a": 2.685, "c": 17.494}, "sites": [["Ni", "2a", 0, 0, 0], ["Ni", "4e", 0, 0, 0.4118], ["Pt", "4e", 0, 0, 0.1896]], "relaxed_in": "r²SCAN", "starting_structure": "a calculated one from the Alexandria database"}, "values": {"sites": {"Ni1": {"Vzz_1e21_V_per_m2": -4.28, "asymmetry": 0.0, "isotope": "61Ni", "quadrupole_coupling_size_MHz": 16.8, "highest_NQR_line_MHz": 8.38}, "Ni2": {"Vzz_1e21_V_per_m2": 3.32, "asymmetry": 0.0, "isotope": "61Ni", "quadrupole_coupling_size_MHz": 13.0, "highest_NQR_line_MHz": 6.5}, "Pt": {"Vzz_1e21_V_per_m2": 3.57, "asymmetry": 0.0, "Vzz_axis": "along c"}}}, "ground_state": {"method": "r²SCAN", "program": "our DFT code", "energy_above_hull_meV_per_atom": 92, "magnetic_order": "ferromagnetic"}, "notes_on_the_results": {"notes": ["By Löwdin's projections in our DFT code, Pt's d orbitals hold 9.00 electrons, and dxy + dx²−y² − (dxz + dyz)/2 − dz² is −0.06, with z along the axis of Vzz. These counts move charge from anions to cations, so they compare only between sites with like neighbours, and to about 0.03 electron. A positive imbalance makes Vzz more positive, but uneven p orbitals, which aren't counted, often outweigh it.", "The gradient at Pt is what is left of large parts that cancel.", "The gradient at Ni1 and Ni2 is less sure than the known error says. In our repeats of gradients over 0.3 × 10²¹ V/m² that passed our other checks, our DFT code's and VASP's sizes differed by over a quarter at 17 of 48 sites of Ni, against 4% of the sites of most other elements.", "At Ni1 and Ni2, a coarser mesh of k-points may change the gradient by up to a quarter, or by 0.04 × 10²¹ V/m² where it is small.", "The remaining notes are on the crystal's structure and ground state.", "Another structure of this formula, one from Alexandria in space group P-1, lies 53 meV per atom below the crystal."]}, "run_times": {"this_property": ["Our DFT code, r²SCAN single point with electric field gradients (5 atoms, 6,912 k-points, spin-polarised): 2.8 min on 4 vCPUs (Intel Xeon).", "Our DFT code, r²SCAN single point with electric field gradients on a coarser k-mesh as a check (5 atoms, 3,125 k-points, spin-polarised): 1.7 min on 4 vCPUs (Intel Xeon).", "Our DFT code, r²SCAN single point (5 atoms, 1,600 k-points, spin-polarised): 55 s on 4 vCPUs (AMD EPYC).", "Together these used 21 vCPU-minutes."]}}